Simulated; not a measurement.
{"formula": "RbLiSnS2", "space_group": "C2/m", "property": "relaxed structure and formation energy", "method": {"name": "r²SCAN+rVV10", "program": "dft", "known_error": "On layered crystals in our tests, it missed measured formation enthalpies by 0.08 eV per atom and volumes by 1.9% on average. Its competing phases and elements may have used any of our builds. Put on one zero, their energies agreed within 0.13 meV per atom in nine of ten, but about one magnetic run in fifty ended in another state."}, "notes": ["A learned potential took the relaxation's first steps, and DFT finished it. No distortion of lower symmetry was looked for, except any that an order of spins or orbitals brings, so the crystal may be unstable against one.", "The values with spin–orbit coupling rest on a further run, with no atom moved. All the others leave it out.", "The hull is built from a list of measured and predicted phases of these elements, in the same method. Most of those were relaxed by a learned potential and then loosely by DFT, which in a few left the potential's cell as it was.", "A label such as S1 counts that element's sites, in the structure's order.", "The formation energy is relative to bcc Rb, bcc Li, grey Sn and orthorhombic S₈.", "Our list of phases has no other structure of this formula, so none was compared.", "The gap in r²SCAN+rVV10 is typically 20 to 30% too narrow, by our tests."], "caution": "Some of these results are doubtful; see the notes after them.", "structure": {"cell": {"a": 15.264, "b": 3.972, "c": 9.264, "beta": 107.07}, "sites": [["Rb", "4i", 0.1399, 0, 0.2545], ["Li", "4i", 0.2022, 0, 0.9082], ["Sn", "4i", 0.4343, 0, 0.3167], ["S", "4i", 0.1637, 0, 0.6321], ["S", "4i", 0.3653, 0, 1.0339]], "relaxed_in": "r²SCAN+rVV10", "before_relaxation": {"source": "a calculated one from the Alexandria database", "space_group": "C2/m", "cell": {"a": 16.082, "b": 4.083, "c": 9.207, "beta": 97.32}, "sites": [["Rb", "4i", 0.1553, 0, 0.2931], ["Li", "4i", 0.2032, 0, 0.9237], ["Sn", "4i", 0.4273, 0, 0.2556], ["S", "4i", 0.1618, 0, 0.6588], ["S", "4i", 0.3555, 0, 0.9958]]}}, "values": {"formation_energy_eV_per_atom": -1.099, "energy_above_hull_meV_per_atom": 30, "cohesive_energy_eV_per_atom": 3.51, "band_gap_eV": 1.67, "gap_is_direct": false, "least_direct_gap_eV": 1.98, "density_g_per_cm3": 3.4, "volume_Å3_per_atom": 26.85, "magnetic_order": "none", "formation_energy_with_spin_orbit_eV_per_atom": -1.096, "band_gap_with_spin_orbit_eV": 1.67, "least_direct_gap_with_spin_orbit_eV": 1.98, "dimensions_of_bonding": 2, "is_polar": false, "nearest_neighbours_Å": {"Li–S": 2.37, "Sn–S": 2.52, "Rb–S": 3.31}, "neighbours": {"Rb": "5 S (2 at 3.31, 1 at 3.41 and 2 at 3.49 Å)", "Li": "4 S (2 at 2.37, 1 at 2.42 and 1 at 2.45 Å) [LiS₄ tetrahedron, angles 104 to 114°]", "Sn": "3 S (1 at 2.52 and 2 at 2.61 Å) [SnS₃ trigonal pyramid]", "S1": "1 Li at 2.45 Å, 2 Sn at 2.61 Å and 3 Rb (1 at 3.41 and 2 at 3.49 Å)", "S2": "3 Li (2 at 2.37 and 1 at 2.42 Å), 1 Sn at 2.52 Å and 2 Rb at 3.31 Å"}, "shortest_distances_of_other_pairs_Å": {"Li–Li": 2.74, "Li–Sn": 3.17, "Sn–Sn": 3.4, "Rb–Li": 3.6, "Rb–Sn": 3.9, "Rb–Rb": 3.97}, "lowest_mixture_of_other_formulas": [{"formula": "Rb3SnS3", "space_group": "P2_1/c", "share_of_atoms": 0.467, "formation_energy_eV_per_atom": -1.224, "structure_is_by_analogy": true}, {"formula": "Li2S", "space_group": "Fm-3m", "share_of_atoms": 0.3, "formation_energy_eV_per_atom": -1.511, "structure_is_from": "the Materials Project"}, {"formula": "SnS", "space_group": "Pnma", "share_of_atoms": 0.2, "formation_energy_eV_per_atom": -0.522, "structure_is_from": "the Materials Project"}, {"formula": "Sn", "share_of_atoms": 0.033}], "energy_above_that_mixture_meV_per_atom": 30}, "notes_on_the_results": {"notes": ["The crystal's relaxation moved far from the starting structure.", "Through its 4 S, Li shares edges with 2 Li and 2 Sn, and corners with 2 Li (Li–S–Li 114°) and 1 Sn. Through its 3 S, Sn shares edges with 2 Li, and corners with 1 Li and 2 Sn (Sn–S–Sn 99°). That count leaves out Rb.", "The strongest bonds, judged by their lengths, form layers, and the shortest contact between those is Sn–Sn at 3.40 Å.", "No moments survive from a start with parallel spins.", "The band gap is indirect, from a point near k = (0, 0.18, 0) to the zone-boundary point k = (1, 0, 0). The least direct gap lies at a point near k = (0.88, 0, −0.09). Here k is in the reciprocal axes of the conventional cell."]}, "run_times": {"relaxation_and_ground_state": ["The learned potential PET-MAD, first guess at the structure, which DFT may not use (10 atoms): 10 s on 4 vCPUs (Intel Xeon).", "r²SCAN+rVV10 single point, 2 runs (10 atoms): 5 s (25 k-points) and 17 s (36 k-points, spin-polarised) on 4 vCPUs (Intel Xeon).", "r²SCAN+rVV10 single point (10 atoms, 144 k-points): 4 s on 16 vCPUs (AMD EPYC).", "r²SCAN+rVV10 relaxation, 2 runs (10 atoms, 36 k-points): 8 s (2 steps) and 10 s (10 steps) on 16 vCPUs (Intel Xeon).", "r²SCAN+rVV10 single point with band energies (10 atoms, 36 k-points, bands at 99 k-points): 9 s on 16 vCPUs (Intel Xeon).", "r²SCAN+rVV10 single point with band energies, 2 runs (10 atoms, 36 k-points): 10 s (bands at 43 k-points) and 18 s (bands at 35 k-points) on 4 vCPUs (Intel Xeon).", "r²SCAN+rVV10+SOC single point with band energies (10 atoms, 25 k-points, bands at 13 k-points): 4 s on 16 vCPUs (AMD EPYC).", "Together these used 13 vCPU-minutes."]}}